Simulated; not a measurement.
{"formula": "La7Pd2Ag2", "space_group": "Imm2", "property": "magnetic ground state among collinear orders", "method": {"name": "r²SCAN", "program": "dft", "known_error": "On metals with no moment on V to Ni or in an f shell in our tests, it told rightly whether a magnet has a net moment or is an antiferromagnet in 4 of 7, gave moments to 7 of 18 that have no magnetic order, and made weak magnets' moments several times too large. Its competing phases and elements may have used any of our builds. Put on one zero, their energies agreed within 0.13 meV per atom in nine of ten, but about one magnetic run in fifty ended in another state."}, "notes": ["The moments are spins alone, and a site's is that within a sphere whose radius is about 0.4 of its atom's shortest bond.", "A label such as La3 counts that element's sites, in the structure's order.", "r²SCAN can give a metal moments that are too large, or that the real one lacks, and can choose the wrong order."], "caution": "Some of these results are doubtful; see the notes after them.", "values": {"magnetic_order": "antiferromagnetic", "kind_of_order_is_decided_in_this_method": true, "net_moment_μB_per_formula_unit": 0.0, "site_moments_μB": {"La3": [0.06, -0.06, 0.02, -0.02], "La4": [0.14, -0.14, 0.03, -0.03]}, "list_of_orders": [{"order": "the ground state's order (spins opposed in half of the La1–La1 pairs at 9.87 Å)", "energy_meV_per_magnetic_atom": -54}, {"order": "parallel spins (0.2 μB on La)", "energy_meV_per_magnetic_atom": 0}, {"order": "no moments", "energy_meV_per_magnetic_atom": 49}]}, "structure": {"cell": {"a": 4.032, "b": 16.458, "c": 10.257}, "sites": [["La", "2a", 0, 0, 0], ["La", "4d", 0, 0.1214, 0.3928], ["La", "4d", 0, 0.3087, 0.6009], ["La", "4d", 0, 0.3671, 0.2454], ["Pd", "4d", 0, 0.2382, 0.904], ["Ag", "2a", 0, 0, 0.6455], ["Ag", "2b", 0, 0.5, 0.7415]], "relaxed_in": "r²SCAN", "starting_structure": "a calculated one from the Alexandria database"}, "ground_state": {"method": "r²SCAN", "program": "dft", "energy_above_hull_meV_per_atom": 41}, "notes_on_the_results": {"notes": ["By their coarse meshes of k-points, the list's energies can be several meV off.", "Spins are parallel out to 8.06 Å, and opposed in half of the La4–La4 pairs at 9.90 Å and in all at 10.26 Å. The spins form alternating (011) layers, 8.7 Å apart.", "This is the lowest state found from five collinear starts. The list's distances and energies, per magnetic atom, are from rougher runs with fewer k-points, on the structure relaxed from parallel spins. With the two compared states relaxed and with the full k-points, this state lies 60 meV per magnetic atom below parallel spins. The atoms that count as magnetic here are 1/7 of the La.", "In its magnetic order, a distortion strains the crystal by up to 1.0% and shifts atoms by up to 0.06 Å, which is averaged out in the structure that is given."]}}